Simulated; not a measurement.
{"step": "MoO2Br2* → MoO2Br* + Br*", "covered_by": "Si*, 12 in the cell, or 10.7 a nm²", "face": "Mo(110)", "about": "Part of a network of reactions for the thermal atomic layer deposition of Mo on itself. The slab was cut from the crystal at rev-vdW-DF2's lattice (a = 3.149 Å), and is 6.7 Å thick, with its lowest 50% of atoms held. In rev-vdW-DF2's tests of this slab with Cl, CO and an adatom, a finer k-mesh than the energies' moved an energy of adsorption by up to 0.03 eV (1.5%), a wider cell (where the site was the same) by 0.02 eV (0.8%), and more held layers by 0.02 eV (0.9%), where the percentages are of those energies' mean size. ", "method": "Plane-wave PAW DFT in our DFT code. rev-vdW-DF2 made the structures and vibrations, from starts that learned potentials proposed, and r²SCAN+rVV10, optB88-vdW and RPBE are single points on those structures. optB88-vdW is close kin to rev-vdW-DF2, so their agreement shows little. RPBE has no dispersion, so it binds large fragments too weakly, to the slab and to each other. A star marks what is adsorbed. Energies are electronic, with no zero-point energy unless they say so. PET-MAD ran with D3 dispersion. The slab is Mo64, with its lowest 32 atoms held, in a cell of 1.12 nm² by 25 Å, with a dipole correction. Its k-mesh is 2×2 shifted for structures and 3×3 for energies, which are extrapolated from a Gaussian smearing of 0.2 eV. Each energy had a search for lower electronic states. rev-vdW-DF2's also tested for a magnet, and the other methods have spin only where it found one. In a bond or a structure the slab's atoms are marked (s) and the layer's (l), and z is from the slab's highest atom under the layer alone. Atoms count as bonded within 1.22 times the sum of their covalent radii plus 0.1 Å, and hollows of different stacking aren't told apart. Wavenumbers are with the slab held still, so by the reduced mass the stretch of a bond to one of its atoms is too low, by up to about half where that atom is much the lighter. The layer is held still too, so the stretch of a heavy atom's bond to one of its light atoms can be several times too low. The layer serves as the surface. Its atoms stay near their places in the lowest arrangement found in which all touch the slab, and none of the slab's moves by over about 1.8 Å. Each energy is taken against that layer alone. Whatever the equation names is added to the whole layer. Whether such a layer would form, or last at a process's temperature, isn't tested here. Each reactant and product is at its lowest found, in a cell of its own with the whole layer.", "the_layer_alone_in_rev-vdW-DF2": {"copies_by_their_bonds": {"Si to 4 Mo": 8, "Si to 3 Mo": 4}, "contacts_of_bonding_length_between_copies": {"Si–Si": 12}}, "search": "The learned potential PET-MAD began 18 scans and 40 guesses with the bonds half made, and refined the lowest. DFT tried 3 of its lowest paths, and a lower one may exist. Moves between sites are taken to be faster than the step.", "known_errors": ["Against 15 barriers of small molecules on Ru, Rh, Ir and NiAl, derived from measurements (three are those of functionals that match molecular beams, one of them RPBE), the mean absolute error was 0.41 eV (46% of the mean size) in rev-vdW-DF2, 0.50 (55%) in r²SCAN+rVV10, 0.35 (39%) in optB88-vdW and 0.16 (18%) in RPBE. On average rev-vdW-DF2 put the 7 from the gas 0.56 eV (77%) too low, the 5 splittings on the surface 0.29 eV (31%) too low and the 3 recombinations 0.28 eV (22%) too high. In rev-vdW-DF2, 29 differences between them of over 0.2 eV (0.87 on average) were 58% off, and 86% had the right sign. So rev-vdW-DF2 missed our pass mark (0.2 eV and 25%, with differences under 50% off and 85% right in sign). RPBE met it. Trends between faces are barely tested. No measured case had a halogen, a precursor or a large ligand, or was on Mo or a silicide.", "In all 26 whole reactions that were checked against tabulated enthalpies (of metal halides, carbonyls and RuO₄), all four methods put the way from the gaseous precursor to the film too far uphill, by a mean 1.6 to 1.9 eV a molecule (47% to 57% of the mean size). Their spread doesn't show this error, and how it's shared among the steps is unknown.", "That check is of clean faces. Among spectators only two values were checked, water's binding among O on Ru and CO's barrier to burning among O on Rh (with 0.44 of a layer, against the measured 0.5), and the mean absolute error was 0.18 eV (20% of the mean size) in rev-vdW-DF2, 0.33 (37%) in r²SCAN+rVV10, 0.18 (21%) in optB88-vdW and 0.27 (30%) in RPBE. These are too few for a pass.", "A lower arrangement may exist. A fragment that is no step's reactant has seldom had such a start.", "Of 161 random states and tops on covered faces, a search twice as long from another seed found one lower by over 0.1 eV for 29 (18%), by 1.12 eV at most, and only a higher one for 25. It found one for 1 of the 2 that had none.", "In 14 random cases with no spin in the narrower cells, VASP's r²SCAN+rVV10 gave the saddles' heights over their two ends within 0.008 eV of this program's on average (1.0% of their mean size), and 0.04 eV at worst."], "outcome": "On the lowest proposed path DFT found no saddle, and its start relaxed straight to the products. The top is no stationary point: DFT relaxed it with its reacting coordinates held where PET-MAD's path was highest, and with springs on any other bond within the adsorbate that was about to part.", "top_above_the_reactants_eV": {"covered": {"rev-vdW-DF2": -0.03, "r²SCAN+rVV10": -0.03, "optB88-vdW": -0.05, "RPBE": -0.19, "range": "0.16 eV, of values near zero (0.02 eV without RPBE)"}, "clean": {"rev-vdW-DF2": 0.26, "r²SCAN+rVV10": 0.3, "optB88-vdW": 0.25, "RPBE": 0.23}}, "top_above_the_free_molecule_eV": {"covered": {"rev-vdW-DF2": -2.41, "r²SCAN+rVV10": -2.91, "optB88-vdW": -2.36, "RPBE": -0.77, "range": "2.14 eV, 101% of their mean size (0.55 eV without RPBE)", "signs": "agree"}, "clean": {"rev-vdW-DF2": -5.18, "r²SCAN+rVV10": -5.75, "optB88-vdW": -5.12, "RPBE": -3.07}}, "rates": {"about": "By transition-state theory, at kT/h over the highest in free energy of the top and the two sides, with no tunnelling, diffusion or count of equivalent paths. Where two fragments meet, a constant is per site, and is to be multiplied by both coverages. The adsorbate's atoms vibrate harmonically on a rigid slab, with imaginary modes and those under 50 cm⁻¹ raised to that, which understates the entropy of what is loosely bound. They leave out the layer's own vibrations and the entropy of its arrangements. The products apart have no energy here, so no rise to them is counted.", "°C": [200, 300, 400], "forward": {"rev-vdW-DF2_zero_point_change_to_the_top_eV": -0.01, "rev-vdW-DF2_prefactor_over_the_top_at_300_°C_per_s": "3.3e+12", "log10_rate_constant_per_s": {"rev-vdW-DF2": [12.9, 12.9, 12.8], "r²SCAN+rVV10": [12.9, 12.8, 12.8], "optB88-vdW": [13.0, 13.0, 12.9], "RPBE": [13.0, 13.1, 13.1], "range": [0.1, 0.3, 0.3], "range_without_RPBE": [0.1, 0.2, 0.1]}}, "from_the_gas": {"about": "Of an ideal gas that is trapped at every collision, and then either leaves or takes this step, on 15 sites a nm².", "collisions_per_site_and_s_at_10_Pa": [4800.0, 4300.0, 4000.0], "log10_chance_per_collision": {"rev-vdW-DF2": [0.0, 0.0, 0.0], "r²SCAN+rVV10": [0.0, 0.0, 0.0], "optB88-vdW": [0.0, 0.0, 0.0], "RPBE": [-0.1, -0.6, -1.0], "range": [0.1, 0.6, 1.0], "range_without_RPBE": [0.0, 0.0, 0.0]}}}, "in_rev-vdW-DF2": {"apart": {"MoO2Br2*": "Mo to 3 Mo and 3 Si; Br to 1 Si; O to 1 Mo and 1 Si; O to 1 Si"}, "along_the_path": {"top": {"eV_against_the_top_on_the_structures_mesh": 0.0, "parting_Mo1–Br2_Å": 3.57, "bonded": "Mo to 2 Mo and 3 Si; Br to 1 Si; O to 1 Si (×2)"}, "after": {"eV_against_the_top_on_the_structures_mesh": -0.04, "parting_Mo1–Br2_Å": 3.9, "bonded": "Mo to 2 Mo and 3 Si; Br to 1 Si; O to 1 Si (×2)"}}, "at_the_top": {"bonds_to_the_slab_Å": {"Mo1–Si(l)": [2.53, 2.7, 2.73], "Mo1–Mo(s)": [3.04, 3.21], "Br2–Si(l)": [2.26], "O4–Si(l)": [1.69], "O5–Si(l)": [1.64]}, "own_bonds_Å": {"Mo1–Br3": 2.48, "Mo1–O4": 1.94, "Mo1–O5": 2.03}, "bader_charge_e": -2.27, "bader_charges_e": {"Mo1": 1.34, "Br2": -0.59, "Br3": -0.38, "O4": -1.31, "O5": -1.32}, "work_function_eV": {"the_layer_alone": 5.19, "with_it": 5.55}, "wavenumbers_cm-1": "36 53 64 65 80 126 145 197 205 216 238 348 428 589 695", "structure_Å": "Mo1 0.00 0.00 2.78; Br2 1.58 -2.96 4.00; Br3 -0.84 -0.40 5.07; O4 1.93 0.08 2.91; O5 -0.18 1.95 3.33; Mo(s) 0.05 -1.38 0.07; Mo(s) -0.85 1.10 -0.11; Si(l) -1.43 -2.17 2.05; Si(l) -2.34 0.22 1.84; Si(l) -0.14 2.54 1.81; Si(l) 1.82 -2.85 1.75; Si(l) 3.29 -0.13 1.94"}}, "notes": ["Where a top lies below the reactants or the products, the barrier is only the rise to the higher of those."], "doubts": ["Some of these results are doubtful; see the notes after them."], "notes_on_the_results": {"doubts": ["In rev-vdW-DF2 1 of 5 starts of MoO2Br2* didn't stay as they were. The lowest of those became MoO2Br* + Br*, 0.07 eV below the given state, which may be short-lived.", "On PET-MAD 97 of 112 starts of MoO2Br2* on the clean face broke up, so it may split as it lands. Its state is only the lowest that stayed whole."]}, "run_times": ["a search for a fragment's layers with the learned potential PET-MAD (89 atoms): 1,412 s on 16 vCPUs (AMD EPYC).", "anneals by molecular dynamics, and relaxations with a learned potential, and not DFT (76 atoms): 113 s on one shared H100.", "relaxations with a learned potential, and not DFT (76 atoms): 1 s on one shared H100.", "rev-vdW-DF2 relaxation of a slab in our DFT code, 5 runs (76 atoms): 47 to 82 s each on 16 vCPUs (AMD EPYC, Intel Xeon).", "rev-vdW-DF2 single point on a slab in our DFT code, with a search for lower electronic states, 4 runs (76 to 81 atoms): 22 to 315 s each on 16 vCPUs (AMD EPYC).", "a search for a fragment's poses with the learned potential PET-MAD (81 atoms): 762 s on 16 vCPUs (AMD EPYC).", "a search for a step's saddles with the learned potential PET-MAD (81 atoms): 980 s on 16 vCPUs (AMD EPYC).", "rev-vdW-DF2 search for a saddle and its ends in our DFT code, with the learned potential PET-MAD choosing the steps (81 atoms): 2,203 s on 16 vCPUs (Intel Xeon).", "r²SCAN+rVV10 single point on a slab in our DFT code, with a search for lower electronic states, 2 runs (76 to 81 atoms): 166 to 257 s each on 16 vCPUs (AMD EPYC, Intel Xeon).", "optB88-vdW single point on a slab in our DFT code, with a search for lower electronic states, 2 runs (76 to 81 atoms): 41 to 70 s each on 16 vCPUs (AMD EPYC).", "RPBE single point on a slab in our DFT code, with a search for lower electronic states, 2 runs (76 to 81 atoms): 73 to 134 s each on 16 vCPUs (Intel Xeon).", "rev-vdW-DF2 force constants of an adsorbate by finite differences in our DFT code (81 atoms): 824 s on 16 vCPUs (Intel Xeon)."]}